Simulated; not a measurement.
{"material": "Re₂P on 4H-SiC(000-1)", "family": "contacts to silicon carbide", "design": {"semiconductor": "4H-SiC", "face": "(000-1)", "contact": "Re2P"}, "name": "Re₂P on 4H-SiC(000-1)", "semiconductor": "4H-SiC", "semiconductor_face": "(000-1)", "contact": "Re2P", "contact_structure": "relaxed from COD 9009204", "contact_space_group": "Pnma", "spin": "none, so any magnetic order is left out", "terminating_element": null, "segregated_element": null, "method": "Periodic cells of alternating semiconductor and contact, each with two interfaces and its own orientation of the contact, which takes the strain. The learned potential PET-MAD chose each cell's endings and arrangement. Our DFT code then relaxed all but the semiconductor's middle in r²SCAN (PAW, 480 eV). A barrier joins r²SCAN's Fermi level to the bulk's HSE06 band edges through the electrostatic potential in that middle, with spin–orbit coupling in the valence edge. It is the named face's, and the interface energy is the mean of that face's and the opposite one's. The interface energy is against the bulk semiconductor and the strained contact, whose strain energy is the learned potential's, at the chemical potentials given, which are in the middle of any range that is left free, and against the pure element for any added atoms. That with no reservoir has each cell at the potentials that favour it least, of those that the two crystals allow. A relaxation has settled once its forces are under 0.12 eV/Å and the next step promises under 0.03 eV, or once they are under 0.35 eV/Å and two steps have gained under 0.03 eV.", "check_against_measurements": {"summary": "This method failed its comparison with measurements on such contacts. Against 8 published barriers of cleanly laid or reacted contacts on bare 6H-SiC, it was 0.39 eV off (root mean square), and 0.18 eV too high on average. Seven more, on oxygen-covered 3C-SiC, were 0.71 eV too low. Over all 15, the difference between two contacts was 0.51 eV off, which is worse than the 0.41 eV of predicting none, and had the right sign in only 12 of 23 pairs that differ by 0.2 eV or more. Most compounds, and interface energies, are unchecked. The calculated gaps are 0.11 to 0.14 eV under the measured ones in Hara's thesis (Kyoto University). So these values are this method's, and aren't known to be a real contact's.", "properties": {}}, "notes": ["with one cell, the barrier is that of the arrangement found, and another search could give a different one", "on this polar face the barrier is rough, as the potential's slope in the semiconductor's middle is followed in a straight line to the face", "every interface is clean and at 0 K; the search lets the outer 3 to 4 Å of each crystal mix, which for a reactive metal can take up most or all of the contact, as that may be only 11 Å thick", "the search is short and can miss the lowest arrangement, and the barriers have no image lowering or band bending", "the k-mesh is shifted to leave out the zone's centre, so states at a band's very edge aren't sampled; a negative barrier means that the Fermi level lies in the band, and its size is rough", "VASP supplied the band edges' small steps from the k-mesh to the true extrema, and the spin–orbit shift", "the search could add or remove outer atoms, so the element that meets the contact needn't be the one that usually ends this face"], "electron_barrier_eV": 1.62, "hole_barrier_eV": 1.52, "hse06_band_gap_eV": 3.14, "interface_energy_J_per_m2": 1.81, "interface_energy_with_no_reservoir_J_per_m2": 2.27, "values_are": "means over the cells", "cells_without_a_result": 0, "barrier_standard_error_eV": 0.27, "barrier_standard_error_is": "from the 0.27 eV by which such a contact's cells usually scatter", "chemical_potentials_against_the_elements_eV": {"Si": -0.36, "C": -0.36, "Re": -0.23, "P": -0.46}, "cells": [{"contact_face": "(001)", "contact_strains_percent": [4.4, -3.6], "area_angstrom2": 32.8, "formula": "C32P10Re18Si36", "electron_barrier_eV": 1.62, "hole_barrier_eV": 1.52, "interface_energy_J_per_m2": 1.81, "rough_electron_barrier_at_the_opposite_face_eV": 1.77, "k_mesh": [6, 6, 1], "largest_force_eV_per_angstrom": 0.033, "relaxation_settled": true, "thickest_mixed_layer_angstrom": 0.0, "contact_atoms": 28, "contact_atoms_over_3.6_angstrom_from_the_semiconductors": 18, "structure_from_the_learned_potential": {"lattice_angstrom": [[6.152, 0.0, 0.0], [3.076, 5.327, 0.0], [3.062, 1.773, 34.69]], "species": ["P", "P", "Re", "Re", "Re", "Re", "P", "P", "Si", "Si", "Si", "Si", "C", "C", "C", "C", "Si", "Si", "Si", "Si", "C", "C", "C", "C", "Si", "Si", "Si", "Si", "C", "C", "C", "C", "Si", "Si", "Si", "Si", "C", "C", "C", "C", "Si", "Si", "Si", "Si", "C", "C", "C", "C", "Si", "Si", "Si", "Si", "C", "C", "C", "C", "Si", "Si", "Si", "Si", "C", "C", "C", "C", "Si", "Si", "Si", "Si", "C", "C", "C", "C", "Si", "Si", "Si", "Si", "Re", "Re", "P", "P", "Re", "Re", "Re", "Re", "P", "P", "Re", "Re", "Re", "Re", "P", "P", "Re", "Re", "Re", "Re"], "cartesian_positions_angstrom": [[3.082, 3.629, -15.094], [6.156, 3.428, -14.49], [7.721, 5.054, -14.046], [4.593, 5.057, -14.047], [1.596, 2.25, -13.132], [4.56, 2.249, -13.134], [3.08, 0.52, -12.392], [6.156, 0.634, -12.395], [1.55, 2.66, -10.567], [4.604, 2.661, -10.568], [6.154, 0.027, -10.252], [3.078, 0.006, -10.238], [6.152, 3.525, -9.83], [3.077, 3.546, -9.828], [1.543, 0.919, -9.702], [4.612, 0.919, -9.703], [6.152, 3.534, -7.912], [3.076, 3.541, -7.912], [1.54, 0.904, -7.838], [4.613, 0.904, -7.838], [7.688, 4.433, -7.271], [4.615, 4.433, -7.271], [3.076, 1.788, -7.231], [6.152, 1.783, -7.23], [3.076, 1.783, -5.345], [4.614, 4.436, -5.365], [6.152, 1.782, -5.344], [7.689, 4.436, -5.365], [4.613, 0.887, -4.723], [6.152, 3.556, -4.72], [1.538, 0.887, -4.723], [3.076, 3.556, -4.721], [4.614, 0.888, -2.832], [6.152, 3.552, -2.832], [1.538, 0.888, -2.832], [3.076, 3.552, -2.832], [0.0, 0.0, -2.209], [7.69, 2.664, -2.209], [6.152, 5.327, -2.209], [4.614, 2.664, -2.209], [0.0, 0.0, -0.315], [7.69, 2.664, -0.315], [6.152, 5.327, -0.315], [4.614, 2.664, -0.315], [4.614, 0.888, 0.315], [6.152, 3.552, 0.315], [1.538, 0.888, 0.315], [3.076, 3.552, 0.315], [4.614, 0.888, 2.203], [6.152, 3.552, 2.203], [1.538, 0.888, 2.203], [3.076, 3.552, 2.203], [3.076, 1.776, 2.826], [4.614, 4.44, 2.826], [6.152, 1.776, 2.826], [7.69, 4.44, 2.826], [3.076, 1.778, 4.722], [4.614, 4.436, 4.722], [6.152, 1.778, 4.722], [7.69, 4.436, 4.722], [4.613, 0.884, 5.345], [6.152, 3.554, 5.365], [1.538, 0.884, 5.345], [3.076, 3.554, 5.365], [1.537, 0.877, 7.228], [4.613, 0.877, 7.228], [6.152, 3.558, 7.269], [3.076, 3.558, 7.269], [1.538, 2.654, 7.846], [4.614, 2.654, 7.847], [3.075, 0.005, 7.884], [6.15, 0.004, 7.884], [1.543, 2.411, 9.711], [4.621, 2.411, 9.711], [3.074, 0.302, 9.779], [6.15, 0.302, 9.779], [4.606, 4.266, 11.332], [7.682, 4.266, 11.331], [3.068, 2.854, 12.451], [6.144, 2.857, 12.457], [6.146, 0.494, 12.898], [3.071, 0.493, 12.896], [4.605, 4.033, 14.143], [7.689, 4.033, 14.142], [1.531, 1.729, 14.507], [4.607, 1.73, 14.506], [3.069, 0.416, 15.648], [6.144, 0.431, 15.665], [3.068, 3.073, 16.412], [6.144, 3.102, 16.439], [7.708, 4.423, 17.562], [4.578, 4.419, 17.567], [1.56, 1.388, 17.863], [4.574, 1.39, 17.864], [3.062, 3.189, 19.185], [6.146, 3.13, 19.208]]}, "structure_relaxed_in_r2scan": {"lattice_angstrom": [[6.152, 0.0, 0.0], [3.076, 5.327, 0.0], [3.069, 1.894, 34.645]], "species": ["P", "P", "Re", "Re", "Re", "Re", "P", "P", "Si", "Si", "Si", "Si", "C", "C", "C", "C", "Si", "Si", "Si", "Si", "C", "C", "C", "C", "Si", "Si", "Si", "Si", "C", "C", "C", "C", "Si", "Si", "Si", "Si", "C", "C", "C", "C", "Si", "Si", "Si", "Si", "C", "C", "C", "C", "Si", "Si", "Si", "Si", "C", "C", "C", "C", "Si", "Si", "Si", "Si", "C", "C", "C", "C", "Si", "Si", "Si", "Si", "C", "C", "C", "C", "Si", "Si", "Si", "Si", "Re", "Re", "P", "P", "Re", "Re", "Re", "Re", "P", "P", "Re", "Re", "Re", "Re", "P", "P", "Re", "Re", "Re", "Re"], "cartesian_positions_angstrom": [[3.078, 3.546, -15.075], [6.156, 3.37, -14.484], [7.74, 4.991, -14.037], [4.573, 4.99, -14.039], [1.63, 2.218, -13.155], [4.526, 2.22, -13.158], [3.081, 0.474, -12.407], [6.156, 0.656, -12.402], [1.552, 2.658, -10.553], [4.599, 2.658, -10.552], [6.153, 0.031, -10.262], [3.077, 0.004, -10.245], [6.151, 3.526, -9.832], [3.076, 3.553, -9.827], [1.545, 0.919, -9.705], [4.608, 0.919, -9.705], [6.152, 3.541, -7.908], [3.075, 3.552, -7.907], [1.541, 0.909, -7.84], [4.612, 0.909, -7.84], [7.688, 4.44, -7.263], [4.616, 4.44, -7.265], [3.076, 1.795, -7.23], [6.152, 1.787, -7.23], [3.076, 1.787, -5.344], [4.615, 4.439, -5.362], [6.152, 1.785, -5.345], [7.689, 4.439, -5.361], [4.614, 0.89, -4.722], [6.151, 3.558, -4.719], [1.538, 0.889, -4.722], [3.076, 3.56, -4.719], [4.614, 0.888, -2.832], [6.152, 3.552, -2.832], [1.538, 0.888, -2.832], [3.076, 3.552, -2.832], [0.0, 0.0, -2.209], [7.69, 2.664, -2.209], [6.152, 5.327, -2.209], [4.614, 2.664, -2.209], [0.0, 0.0, -0.315], [7.69, 2.664, -0.315], [6.152, 5.327, -0.315], [4.614, 2.664, -0.315], [4.614, 0.888, 0.315], [6.152, 3.552, 0.315], [1.538, 0.888, 0.315], [3.076, 3.552, 0.315], [4.614, 0.888, 2.203], [6.152, 3.552, 2.203], [1.538, 0.888, 2.203], [3.076, 3.552, 2.203], [3.076, 1.776, 2.826], [4.614, 4.44, 2.826], [6.152, 1.776, 2.826], [7.69, 4.44, 2.826], [3.076, 1.779, 4.722], [4.614, 4.436, 4.722], [6.151, 1.779, 4.722], [7.69, 4.436, 4.722], [4.613, 0.884, 5.34], [6.152, 3.555, 5.367], [1.537, 0.884, 5.34], [3.076, 3.555, 5.367], [1.537, 0.88, 7.218], [4.613, 0.88, 7.218], [6.152, 3.566, 7.272], [3.076, 3.565, 7.272], [1.539, 2.651, 7.848], [4.615, 2.651, 7.848], [3.074, 0.017, 7.884], [6.15, 0.017, 7.883], [1.542, 2.436, 9.707], [4.624, 2.437, 9.706], [3.068, 0.296, 9.794], [6.142, 0.291, 9.791], [4.605, 4.261, 11.336], [7.681, 4.26, 11.337], [3.067, 2.852, 12.471], [6.142, 2.854, 12.476], [6.145, 0.477, 12.912], [3.068, 0.478, 12.895], [4.608, 4.019, 14.129], [7.683, 4.02, 14.13], [1.525, 1.702, 14.461], [4.607, 1.7, 14.462], [3.066, 0.413, 15.652], [6.143, 0.43, 15.684], [3.073, 3.072, 16.387], [6.15, 3.099, 16.394], [7.709, 4.417, 17.52], [4.593, 4.416, 17.521], [1.569, 1.396, 17.826], [4.57, 1.395, 17.827], [3.07, 3.242, 19.171], [6.149, 3.158, 19.17]]}}], "notes_on_the_results": {"notes": ["the search could add or remove atoms at the chemical potentials given, as if from a reservoir, and the interface energy includes what that gained; had the two crystals been their only source, with pure elements left over, the same cells would give 2.27 J/m², or less if those elements reacted in turn"]}, "run_times": ["structure search with the learned potential PET-MAD (96 atoms): 842 s on 16 vCPUs (AMD EPYC).", "r²SCAN relaxation in our DFT code (96 atoms): 105 s on 16 vCPUs (AMD EPYC).", "r²SCAN single point in our DFT code (96 atoms): 225 s on 16 vCPUs (AMD EPYC)."]}